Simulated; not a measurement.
{"formula": "Y4ZrRh3", "space_group": "I4/mcm", "property": "relaxed structure and formation energy", "method": {"name": "r²SCAN", "program": "dft", "known_error": "On alloys and other crystals with few anions or none in our tests, it missed measured formation enthalpies by 0.05 eV per atom and volumes by 1.5% on average. Its competing phases and elements may have used any of our builds. Put on one zero, their energies agreed within 0.13 meV per atom in nine of ten, but about one magnetic run in fifty ended in another state."}, "notes": ["A learned potential took the relaxation's first steps, and DFT finished it. No distortion of lower symmetry was looked for, except any that an order of spins or orbitals brings, so the crystal may be unstable against one.", "The hull is built from a list of measured and predicted phases of these elements, in the same method. Most of those were relaxed by a learned potential and then loosely by DFT, which in a few left the potential's cell as it was.", "In our tests the cohesive energies of 22 transition metals missed by 0.4 eV per atom on average, and a compound carries its elements' errors in proportion.", "The states at the Fermi level are averaged over about 0.1 eV.", "A label such as Rh1 counts that element's sites, in the structure's order.", "The formation energy is relative to hcp Y (ferromagnetic in r²SCAN, unlike the real metal; the moments lower that metal by about 40 meV per Y atom), ω-Zr (lower in r²SCAN than its usual form) and fcc Rh.", "Our list of phases has no other structure of this formula, so none was compared."], "caution": "Some of these results are doubtful; see the notes after them.", "structure": {"cell": {"a": 10.911, "c": 6.031}, "sites": [["Y", "16k", 0.0818, 0.2122, 0], ["Zr", "4b", 0, 0.5, 0.25], ["Rh", "4a", 0, 0, 0.25], ["Rh", "8h", 0.1476, 0.6476, 0]], "relaxed_in": "r²SCAN", "before_relaxation": {"source": "a calculated one from the Alexandria database", "space_group": "I4/mcm", "cell": {"a": 10.973, "c": 6.001}, "sites": [["Y", "16k", 0.0817, 0.2131, 0], ["Zr", "4b", 0, 0.5, 0.25], ["Rh", "4a", 0, 0, 0.25], ["Rh", "8h", 0.1512, 0.6512, 0]]}}, "values": {"formation_energy_eV_per_atom": -0.679, "energy_above_hull_meV_per_atom": 51, "cohesive_energy_eV_per_atom": 5.49, "band_gap_eV": 0.0, "states_at_fermi_level_per_eV_per_atom": 0.87, "unenhanced_sommerfeld_coefficient_mJ_per_K2_per_mol_of_atoms": 2.06, "density_g_per_cm3": 6.99, "volume_Å3_per_atom": 22.44, "magnetic_order": "ferromagnetic", "kind_of_order_is_decided_in_this_method": false, "net_moment_μB_per_formula_unit": 0.52, "dimensions_of_bonding": 3, "is_polar": false, "nearest_neighbours_Å": {"Zr–Rh": 2.73, "Y–Rh": 2.9}, "neighbours": {"Y": "6 Rh (4 at 2.90 to 3.04 and 2 at 3.46 Å), 7 Y at 3.18 to 3.63 Å and 2 Zr at 3.60 Å", "Zr": "4 Rh at 2.73 Å, 2 Zr at 3.02 Å and 8 Y at 3.60 Å", "Rh1": "8 Y at 2.90 Å and 2 Rh at 3.02 Å", "Rh2": "2 Zr at 2.73 Å and 8 Y (2 at 2.93, 2 at 3.04 and 4 at 3.46 Å)"}, "lowest_mixture_of_other_formulas": [{"formula": "Y5Rh3", "space_group": "P4/ncc", "share_of_atoms": 0.667, "formation_energy_eV_per_atom": -0.737, "structure_is_by_analogy": true}, {"formula": "YZrRh", "space_group": "Pnma", "share_of_atoms": 0.25, "formation_energy_eV_per_atom": -0.665, "structure_is_by_analogy": true}, {"formula": "ZrRh", "space_group": "Pnma", "share_of_atoms": 0.083, "formation_energy_eV_per_atom": -0.871, "structure_is_from": "the Materials Project"}], "energy_above_that_mixture_meV_per_atom": 51}, "notes_on_the_results": {"notes": ["The magnetic order is undecided, since the lowest states are too close to rank with confidence. DFT often gives a metal weak moments that the real one lacks, so this one's may not be real."]}, "run_times": {"relaxation_and_ground_state": ["The learned potential PET-MAD, first guess at the structure, which DFT may not use (16 atoms): 16 s on 4 vCPUs (AMD EPYC).", "r²SCAN single point, 10 runs (16 atoms): from 9 s (96 k-points, light settings) to 46 s (96 k-points, spin-polarised, light settings) on 4 vCPUs, summing to 3.7 min.", "r²SCAN single point, 3 runs (16 atoms, spin-polarised): from 29 s to 46 s (both of those: 96 k-points, light settings) on 16 vCPUs, summing to 2.0 min.", "r²SCAN relaxation (16 atoms, 108 k-points, spin-polarised, 6 steps): 49 s on 16 vCPUs (Intel Xeon).", "r²SCAN single point with band energies (16 atoms, 256 k-points, bands at 82 k-points, spin-polarised): 34 s on 16 vCPUs (AMD EPYC).", "Together these used 70 vCPU-minutes."]}}